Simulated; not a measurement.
{"formula": "TaVSi4", "space_group": "P2", "property": "relaxed structure and formation energy", "method": {"name": "r²SCAN", "program": "dft", "known_error": "On alloys and other crystals with few anions or none in our tests, it missed measured formation enthalpies by 0.05 eV per atom and volumes by 1.5% on average. Its competing phases and elements may have used any of our builds. Put on one zero, their energies agreed within 0.13 meV per atom in nine of ten, but about one magnetic run in fifty ended in another state."}, "notes": ["A learned potential took the relaxation's first steps, and DFT finished it. No distortion of lower symmetry was looked for, except any that an order of spins or orbitals brings, so the crystal may be unstable against one.", "The values with spin–orbit coupling rest on a further run, with no atom moved. All the others leave it out.", "The hull is built from a list of measured and predicted phases of these elements, in the same method. Most of those were relaxed by a learned potential and then loosely by DFT, which in a few left the potential's cell as it was.", "In our tests the cohesive energies of 22 transition metals missed by 0.4 eV per atom on average, and a compound carries its elements' errors in proportion.", "The states at the Fermi level are averaged over about 0.1 eV.", "A label such as Ta1 counts that element's sites, in the structure's order.", "The formation energy is relative to bcc Ta, bcc V and diamond Si.", "Our list of phases has no other structure of this formula, so none was compared.", "The relaxed crystal is itself among the listed phases, one from the Materials Project."], "values": {"formation_energy_eV_per_atom": -0.438, "energy_above_hull_meV_per_atom": 24, "cohesive_energy_eV_per_atom": 5.65, "band_gap_eV": 0.0, "states_at_fermi_level_per_eV_per_atom": 0.41, "unenhanced_sommerfeld_coefficient_mJ_per_K2_per_mol_of_atoms": 0.98, "density_g_per_cm3": 7.04, "volume_Å3_per_atom": 13.53, "magnetic_order": "none", "formation_energy_with_spin_orbit_eV_per_atom": -0.436, "band_gap_with_spin_orbit_eV": 0.0, "states_at_fermi_level_with_spin_orbit_per_eV_per_atom": 0.41, "dimensions_of_bonding": 3, "is_polar": true, "nearest_neighbours_Å": {"Si–Si": 2.45, "V–Si": 2.49, "Ta–Si": 2.57}, "neighbours": {"Ta1": "10 Si at 2.57 to 2.72 Å and 4 V (2 at 3.14 and 2 at 3.17 Å)", "Ta2 and Ta3": "10 Si at 2.58 to 2.74 Å, 2 Ta at 3.16 Å and 2 V at 3.18 to 3.21 Å", "V1 and V3": "10 Si at 2.49 to 2.75 Å, 2 Ta at 3.14 to 3.18 Å and 2 V at 3.18 Å", "V2": "10 Si at 2.52 to 2.78 Å and 4 Ta (2 at 3.17 and 2 at 3.21 Å)", "Si1 and Si3": "5 Si at 2.49 to 2.81 Å, 1 V at 2.50 to 2.52 Å and 4 Ta at 2.61 to 2.74 Å", "Si2 and Si6": "5 Si at 2.45 to 2.83 Å, 4 V at 2.49 to 2.75 Å and 1 Ta at 2.58 to 2.60 Å", "Si4": "5 Si at 2.51 to 2.75 Å, 2 V at 2.52 and 2.54 Å and 3 Ta (1 at 2.68, 1 at 2.69 and 1 at 2.72 Å)", "Si5": "5 Si at 2.49 to 2.78 Å, 2 Ta at 2.57 and 2.58 Å and 3 V (1 at 2.65, 1 at 2.66 and 1 at 2.78 Å)"}, "lowest_mixture_of_other_formulas": [{"formula": "TaSi2", "space_group": "P6_422", "share_of_atoms": 0.5, "formation_energy_eV_per_atom": -0.46, "structure_is_from": "the Materials Project"}, {"formula": "VSi2", "space_group": "P6_222", "share_of_atoms": 0.5, "formation_energy_eV_per_atom": -0.464, "structure_is_from": "the Materials Project"}], "energy_above_that_mixture_meV_per_atom": 24}, "structure": {"cell": {"a": 4.651, "b": 12.892, "c": 4.672, "beta": 119.6}, "sites": [["Ta", "1a", 0, 0, 0], ["Ta", "1a", 0, 0.497, 0], ["Ta", "1c", 0.5, 0.6629, 0], ["V", "1b", 0, 0.33, 0.5], ["V", "1b", 0, 0.8332, 0.5], ["V", "1c", 0.5, 0.1633, 0], ["Si", "2e", 0.1778, 0.668, 0.3446], ["Si", "2e", 0.1807, 0.1676, 0.3482], ["Si", "2e", 0.3354, 0.4926, 0.6545], ["Si", "2e", 0.3369, 0.9993, 0.6615], ["Si", "2e", 0.3435, 0.8325, 0.1849], ["Si", "2e", 0.3449, 0.3265, 0.1769]], "relaxed_in": "r²SCAN", "before_relaxation": {"source": "a calculated one from the Materials Project", "space_group": "P2", "cell": {"a": 4.682, "b": 13.005, "c": 4.704, "beta": 119.6}, "sites": [["Ta", "1a", 0, 0, 0], ["Ta", "1a", 0, 0.4972, 0], ["Ta", "1c", 0.5, 0.6632, 0], ["V", "1b", 0, 0.3307, 0.5], ["V", "1b", 0, 0.833, 0.5], ["V", "1c", 0.5, 0.1636, 0], ["Si", "2e", 0.1768, 0.6679, 0.3439], ["Si", "2e", 0.1789, 0.168, 0.3468], ["Si", "2e", 0.3345, 0.4931, 0.6549], ["Si", "2e", 0.3366, 0.9993, 0.6624], ["Si", "2e", 0.3423, 0.8325, 0.1838], ["Si", "2e", 0.345, 0.3269, 0.1766]]}}, "notes_on_the_results": {"notes": ["No lower state came from starting with parallel or opposed spins. The first, coarse run had moments, which died in the relaxation."]}, "run_times": {"relaxation_and_ground_state": ["The learned potential PET-OMat, first guess at the structure, which DFT may not use (18 atoms): 12 s on 4 vCPUs (AMD EPYC).", "r²SCAN single point (18 atoms, 40 k-points, spin-polarised): 34 s on 4 vCPUs (AMD EPYC).", "r²SCAN single point, 11 runs: from 7 s (18 atoms, 160 k-points, light settings) to 43 s (36 atoms, 80 k-points, spin-polarised, light settings) on 16 vCPUs (AMD EPYC), summing to 3.8 min.", "r²SCAN relaxation, 3 runs (18 atoms): from 18 s (384 k-points, 4 steps) to 42 s (160 k-points, spin-polarised, 5 steps) on 16 vCPUs (AMD EPYC), summing to 98 s.", "r²SCAN single point with band energies (18 atoms, 225 k-points, bands at 295 k-points): 36 s on 16 vCPUs (AMD EPYC).", "r²SCAN single point with density of states (18 atoms, 84 k-points, 672-point k-mesh for the density of states): 21 s on 16 vCPUs (AMD EPYC).", "r²SCAN+SOC single point with density of states (18 atoms, 84 k-points, 672-point k-mesh for the density of states): 83 s on 16 vCPUs (AMD EPYC).", "Together these used 2.1 vCPU-hours."]}}